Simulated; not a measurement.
{"formula": "TmCuS2", "space_group": "Pnma", "property": "electric field gradients and quadrupole couplings", "method": {"name": "r²SCAN", "program": "our DFT code", "known_error": "In our tests on 74 crystals, 83 quadrupole couplings of various elements lay typically 10% from the measured ones, and within 25% four times in five, though small ones can be far off."}, "notes": ["The gradients are for atoms at rest. Vzz is the tensor's principal value of largest size. A coupling is the size of eQVzz/h, for the isotope's tabulated quadrupole moment Q (Stone, IAEA, INDC(NDS)-0833, 2021). A site's number counts its element's sites in the structure's order.", "Any hyperfine field from the 4f moments of Tm is left out.", "The remaining notes are on the crystal's structure and ground state.", "Tm is calculated as trivalent, with its 4f electrons held in the core, so their moment and levels are left out. Its PAW file is pslibrary's, regenerated with an added f projector that was set by agreement with VASP.", "Tm's empty 4f level may really lie below the conduction band, and narrow the gap.", "r²SCAN puts Cu's and Ag's filled d levels too high, so such a compound's gap is typically 0.6 to 1.1 eV too narrow, and can close."], "values": {"sites": {"Tm": {"Vzz_1e21_V_per_m2": null}, "Cu": {"Vzz_1e21_V_per_m2": -3.15, "asymmetry": 0.11, "Vzz_axis": "towards a neighbouring S", "isotope": "63Cu", "quadrupole_coupling_size_MHz": 16.8, "highest_NQR_line_MHz": 8.41}, "S1": {"Vzz_1e21_V_per_m2": 4.51, "asymmetry": 0.24, "isotope": "33S", "quadrupole_coupling_size_MHz": 7.57, "highest_NQR_line_MHz": 3.82}, "S2": {"Vzz_1e21_V_per_m2": -5.03, "asymmetry": 0.05, "isotope": "33S", "quadrupole_coupling_size_MHz": 8.45, "highest_NQR_line_MHz": 4.23}}}, "structure": {"cell": {"a": 13.209, "b": 3.896, "c": 6.201}, "sites": [["Tm", "4c", 0.1341, 0.25, -0.0004], ["Cu", "4c", 0.455, 0.25, 0.1201], ["S", "4c", 0.2948, 0.25, 0.2607], ["S", "4c", 0.4601, 0.25, 0.7425]], "relaxed_in": "r²SCAN", "starting_structure": "a measured one from the Crystallography Open Database"}, "ground_state": {"method": "r²SCAN", "program": "our DFT code", "energy_above_hull_meV_per_atom": 0, "magnetic_order_without_4f_moments": "none"}, "notes_on_the_results": {"notes": ["In 10²¹ V/m², Vzz comes out as −2.23 (asymmetry 0.70) at Tm. That isn't given as a value, since the 4f electrons are frozen as a round shell, which leaves out their own gradient.", "Among the atoms of Cu, Vzz lies along 2 different directions.", "By Löwdin's projections, Cu's d orbitals hold 9.80 electrons, and dxy + dx²−y² − (dxz + dyz)/2 − dz² is −0.01, with z along the axis of Vzz. These counts move charge from anions to cations, so they compare only between sites with like neighbours, and to about 0.03 electron. A positive imbalance makes Vzz more positive, but uneven p orbitals, which aren't counted, often outweigh it."]}, "run_times": {"this_property": ["Our DFT code, r²SCAN single point with electric field gradients (16 atoms, 112 k-points): 25 s on 4 vCPUs (AMD EPYC).", "Our DFT code, r²SCAN single point (16 atoms, 112 k-points): 33 s on 4 vCPUs (AMD EPYC).", "Together these used 3.9 vCPU-minutes."]}}